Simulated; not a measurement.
{"formula": "LaSi", "space_group": "Pnma", "property": "relaxed structure and ground state", "method": {"name": "BLYP", "program": "dft", "in_general": "The crystal is relaxed with density functional theory in a plane-wave PAW code, using BLYP, a GGA functional, with spin. DFT starts from a learned potential's guess (PET-MAD or PET-OMat) where that lies near the starting structure, and from the starting structure too where the guess goes far. A few collinear magnetic orders are tried wherever a moment survives, and the relaxation keeps the starting symmetry unless such an order lowers it. All this is at 0 K, for perfectly ordered crystals, without zero-point energy, spin–orbit coupling, a Hubbard U or long-range dispersion forces."}, "values": {"volume_Å3_per_atom": 27.12, "density_g_per_cm3": 5.11, "formation_energy_eV_per_atom": -0.621, "band_gap_eV": 0.0, "magnetic_order": "none"}, "structure": {"cell": {"a": 8.618, "b": 4.086, "c": 6.16}, "sites": [["La", "4c", 0.1803, 0.25, 0.1144], ["Si", "4c", 0.0342, 0.25, 0.6191]], "relaxed_in": "BLYP", "starting_structure": "a measured one from the Crystallography Open Database", "before_relaxation": {"space_group": "Pnma", "cell": {"a": 8.38, "b": 3.99, "c": 6.02}, "sites": [["La", "4c", 0.1801, 0.25, 0.1136], ["Si", "4c", 0.0303, 0.25, 0.6087]]}}, "measured": ["Measured at an unlisted temperature: a = 8.380 Å, b = 3.990 Å and c = 6.020 Å (Raman and Steinfink, Acta Crystallographica 22, 688, 1967; COD 2310388). The relaxed volume is 7.8% larger. In the measured cell, the relaxed fractional coordinates put every atom within 0.08 Å of its measured place. One Si atom's 2 nearest Si in the measured crystal lie at a mean of 2.44 Å, and in the relaxed one the same atoms lie at a mean of 2.58 Å. Either the calculation or the measurement may be at fault, since published coordinates are often much less sure than the cell."], "notes_on_the_results": {"notes": ["Relaxed LaSi: space group Pnma, 8 atoms in the primitive cell, 27.12 Å³ per atom, 5.11 g/cm³", "Neighbours: La has 7 Si at 3.20 to 3.37 Å and 8 La (4 at 3.89, 2 at 3.98 and 2 at 4.09 Å). Si has 2 Si at 2.58 Å (105° apart) and 7 La at 3.20 to 3.37 Å.", "Formation energy: −0.621 eV per atom, from double hcp La (space group P6_3/mmc) and Si (space group Fd-3m).", "Magnetism: no moments. No lower state came from starting with parallel or opposed spins.", "Band gap (BLYP): none, so it is a metal. The density of states at the Fermi level, averaged over about 0.1 eV, is 0.96 per eV per atom."]}, "run_times": {"this_calculation": ["BLYP single point, 9 runs (8 atoms): from 9 s (144 k-points, light settings) to 25 s (144 k-points, spin-polarised, light settings) on 4 vCPUs (Intel Xeon), summing to 2.1 min.", "BLYP single point, 2 runs (16 atoms, 72 k-points, spin-polarised, light settings): 8 to 10 s each on 16 vCPUs (Intel Xeon).", "BLYP relaxation (8 atoms, 200 k-points, 5 steps): 15 s on 4 vCPUs (Intel Xeon).", "BLYP single point with band energies (8 atoms, 210 k-points, bands at 197 k-points): 7 s on 16 vCPUs (Intel Xeon).", "Together these used 16 vCPU-minutes."]}}